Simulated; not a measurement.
{"formula": "Ti3VRu4", "space_group": "Pmmm", "property": "Bader charges", "method": {"name": "r²SCAN, with Bader's analysis of the density", "program": "our DFT code", "known_error": "In our tests on over 100 crystals, our DFT code's and VASP's mean charges of an element differed by 0.01 e in the median, and by about 0.3 e at most, in perchlorates, where our DFT code's match a calculation with all the electrons."}, "notes": ["Sites are numbered by element in the order of the structure's list, and are given only where an element's atoms differ by 0.05 e or more.", "A Bader charge is not an oxidation state: in a salt it's usually smaller, and in an alloy it also counts how the atoms share the space.", "Our own script averages the atoms' charges, and gives any maximum of the density on a bond between two like atoms of a non-metal or metalloid to those atoms.", "Electrons between the atoms, as in an electride, count as an atom's unless the density has a maximum there.", "The remaining notes are on the crystal's structure and ground state.", "r²SCAN can give a metal moments that are too large, or that the real one lacks, and can choose the wrong order."], "values": {"mean_charges_e": {"Ti": 1.45, "V": 1.07, "Ru": -1.36}, "charges_of_unlike_sites_e": {"Ru1": -1.42, "Ru2": -1.3, "Ru3": -1.36}, "mean_basin_volumes_Å3": {"Ti": 9.0, "V": 9.8, "Ru": 19.1}}, "structure": {"cell": {"a": 3.053, "b": 4.307, "c": 8.616}, "sites": [["Ti", "1a", 0, 0, 0], ["Ti", "2r", 0, 0.5, 0.2542], ["V", "1c", 0, 0, 0.5], ["Ru", "1f", 0.5, 0.5, 0], ["Ru", "1h", 0.5, 0.5, 0.5], ["Ru", "2s", 0.5, 0, 0.2524]], "relaxed_in": "r²SCAN", "starting_structure": "a calculated one from the Alexandria database"}, "ground_state": {"method": "r²SCAN", "program": "our DFT code", "energy_above_hull_meV_per_atom": 11, "magnetic_order": "antiferromagnetic"}, "run_times": {"this_property": ["Our DFT code, r²SCAN single point with Bader charges (16 atoms, 352 k-points, spin-polarised): 63 s on 16 vCPUs (AMD EPYC)."]}}